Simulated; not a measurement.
{"step": "Ru(EtCp)2* → Ru(cyclo[C(CHCH3)CHCHCHCH])(EtCp)* + H*", "covered_by": "H*, 16 in the cell, or 10.1 a nm²", "abbreviations": {"EtCp": "ethylcyclopentadienyl, C7H9"}, "face": "Ru(0001)", "about": "Part of a network of reactions for the thermal atomic layer deposition of Ru on itself. The slab was cut from the crystal at rev-vdW-DF2's lattice (a = 2.711, c = 4.276 Å), and is 6.4 Å thick, with its lowest 50% of atoms held. In rev-vdW-DF2's tests of this slab with Cl, CO and an adatom, a finer k-mesh than the energies' moved an energy of adsorption by up to 0.01 eV (0.5%), a wider cell (where the site was the same) by 0.01 eV (0.6%), and more held layers by 0.07 eV (3.3%), where the percentages are of those energies' mean size.", "method": "Plane-wave PAW DFT in our DFT code. rev-vdW-DF2 made the structures and vibrations, from starts that learned potentials proposed, and r²SCAN+rVV10, optB88-vdW and RPBE are single points on those structures. optB88-vdW is close kin to rev-vdW-DF2, so their agreement shows little. RPBE has no dispersion, so it binds large fragments too weakly, to the slab and to each other. A star marks what is adsorbed. Energies are electronic, with no zero-point energy unless they say so. PET-MAD ran with D3 dispersion. The slab is Ru100, with its lowest 50 atoms held, in a cell of 1.59 nm² by 27.5 Å, with a dipole correction. Its k-mesh is 2×2 shifted for structures and 3×3 shifted for energies, which are extrapolated from a Gaussian smearing of 0.2 eV. Each energy had a search for lower electronic states. rev-vdW-DF2's also tested for a magnet, and the other methods have spin only where it found one. In a bond or a structure the slab's atoms are marked (s) and the layer's (l), and z is from the slab's highest atom under the layer alone. Atoms count as bonded within 1.22 times the sum of their covalent radii plus 0.1 Å, and hollows of different stacking aren't told apart. Wavenumbers are with the slab held still, so by the reduced mass the stretch of a bond to one of its atoms is too low, by up to about half where that atom is much the lighter. The layer is held still too, so the stretch of a heavy atom's bond to one of its light atoms can be several times too low. The layer's copies are spectators, and whatever the equation names is added to them. Every structure has that same count, which stay whole on the slab but are arranged anew, and its energy is taken against the layer alone, as its own search arranged it, which needn't be the lowest way. What is added can squeeze the spectators into the rest of a small cell, which can cost more than on a wide face at this coverage. Only a metal atom that is added, bare or in a complex, may bond to spectators, and not if one of its ligands is their like. Any other bond to one counts as another species, and so as another step. Whether such a layer would form, or last at a process's temperature, isn't tested here. Each reactant and product is at its lowest found, in a cell of its own with the whole layer. But Ru(EtCp)2* was sought by landing the free molecule, so a lower form may lie behind a barrier. A path may pass through such a form, and the values still count from the given one.", "the_layer_alone_in_rev-vdW-DF2": {"copies_by_their_bonds": {"H to 3 Ru": 16}}, "search": "The learned potential PET-MAD began 18 scans and 40 guesses with the bonds half made, tried tops in 64 further arrangements of the spectators, and refined the lowest. DFT tried 3 of its lowest paths, and a lower one may exist. Moves between sites, of the spectators too, are taken to be faster than the step.", "known_errors": ["Against 15 barriers of small molecules on Ru, Rh, Ir and NiAl, derived from measurements (three are those of functionals that match molecular beams, one of them RPBE), the mean absolute error was 0.41 eV (46% of the mean size) in rev-vdW-DF2, 0.50 (55%) in r²SCAN+rVV10, 0.35 (39%) in optB88-vdW and 0.16 (18%) in RPBE. On average rev-vdW-DF2 put the 7 from the gas 0.56 eV (77%) too low, the 5 splittings on the surface 0.29 eV (31%) too low and the 3 recombinations 0.28 eV (22%) too high. In rev-vdW-DF2, 29 differences between them of over 0.2 eV (0.87 on average) were 58% off, and 86% had the right sign. So rev-vdW-DF2 missed our pass mark (0.2 eV and 25%, with differences under 50% off and 85% right in sign). RPBE met it. Trends between faces are barely tested. No measured case had a halogen, a precursor or a large ligand, or was on Mo or a silicide.", "In all 26 whole reactions that were checked against tabulated enthalpies (of metal halides, carbonyls and RuO₄), all four methods put the way from the gaseous precursor to the film too far uphill, by a mean 1.6 to 1.9 eV a molecule (47% to 57% of the mean size). Their spread doesn't show this error, and how it's shared among the steps is unknown.", "That check is of clean faces. Among spectators only two values were checked, water's binding among O on Ru and CO's barrier to burning among O on Rh (with 0.44 of a layer, against the measured 0.5), and the mean absolute error was 0.18 eV (20% of the mean size) in rev-vdW-DF2, 0.33 (37%) in r²SCAN+rVV10, 0.18 (21%) in optB88-vdW and 0.27 (30%) in RPBE. These are too few for a pass.", "A lower arrangement may exist. A fragment that is no step's reactant has seldom had such a start.", "Of 161 random states and tops on covered faces, a search twice as long from another seed found one lower by over 0.1 eV for 29 (18%), by 1.12 eV at most, and only a higher one for 25. It found one for 1 of the 2 that had none.", "In 14 random cases with no spin in the narrower cells, VASP's r²SCAN+rVV10 gave the saddles' heights over their two ends within 0.008 eV of this program's on average (1.0% of their mean size), and 0.04 eV at worst."], "outcome": "The top is a saddle that was converged on DFT's forces, with a negative curvature along its mode. DFT relaxations from its two sides gave the structures before and after it. Those could stop at 0.05 eV/Å, so either may be a shelf and no true minimum.", "top_above_the_reactants_eV": {"covered": {"rev-vdW-DF2": 0.51, "r²SCAN+rVV10": 0.47, "optB88-vdW": 0.63, "RPBE": 0.83, "range": "0.36 eV, 59% of their mean size (0.16 eV without RPBE)"}, "clean": {"rev-vdW-DF2": 0.39, "r²SCAN+rVV10": 0.37, "optB88-vdW": 0.52, "RPBE": 0.7}}, "top_above_the_free_molecule_eV": {"covered": {"rev-vdW-DF2": -0.74, "r²SCAN+rVV10": -1.14, "optB88-vdW": -0.66, "RPBE": 1.64, "range": "2.78 eV, 266% of their mean size (0.48 eV without RPBE)", "signs": "differ, but only by RPBE's"}, "clean": {"rev-vdW-DF2": -1.06, "r²SCAN+rVV10": -1.46, "optB88-vdW": -0.93, "RPBE": 1.27}}, "rise_of_the_top_from_the_clean_face_eV": {"rev-vdW-DF2": 0.32, "r²SCAN+rVV10": 0.32, "optB88-vdW": 0.28, "RPBE": 0.37, "range": "0.09 eV, 28% of their mean size (0.04 eV without RPBE)", "signs": "agree"}, "rates": {"about": "By transition-state theory, at kT/h over the highest in free energy of the top and the two sides, with no tunnelling, diffusion or count of equivalent paths. Where two fragments meet, a constant is per site, and is to be multiplied by both coverages. The adsorbate's atoms vibrate harmonically on a rigid slab, with imaginary modes and those under 50 cm⁻¹ raised to that, which understates the entropy of what is loosely bound. They leave out the layer's own vibrations and the entropy of its arrangements. The products apart have no energy here, so no rise to them is counted.", "°C": [200, 300, 400], "forward": {"rev-vdW-DF2_zero_point_change_to_the_top_eV": -0.14, "rev-vdW-DF2_prefactor_over_the_top_at_300_°C_per_s": "5.7e+12", "log10_rate_constant_per_s": {"rev-vdW-DF2": [8.8, 9.6, 10.1], "r²SCAN+rVV10": [9.2, 9.9, 10.4], "optB88-vdW": [7.5, 8.5, 9.2], "RPBE": [5.4, 6.8, 7.7], "range": [3.8, 3.1, 2.7], "range_without_RPBE": [1.7, 1.4, 1.2]}}, "from_the_gas": {"about": "Of an ideal gas that is trapped at every collision, and then either leaves or takes this step, on 15 sites a nm². It assumes a free way to where the path begins, which may be a ready hole in the layer, so the real chance may be orders of magnitude lower.", "collisions_per_site_and_s_at_10_Pa": [4800.0, 4300.0, 4000.0], "log10_chance_per_collision_if_the_way_in_is_free": {"rev-vdW-DF2": [0.0, 0.0, 0.0], "r²SCAN+rVV10": [0.0, 0.0, 0.0], "optB88-vdW": [0.0, 0.0, 0.0], "RPBE": [-21.2, -18.3, -16.2], "range": [21.2, 18.3, 16.2], "range_without_RPBE": [0.0, 0.0, 0.0]}}}, "in_rev-vdW-DF2": {"apart": {"Ru(EtCp)2*": "C to 1 Ru (×3); H to 1 Ru", "H*": "H to 3 Ru"}, "along_the_path": {"before": {"eV_against_the_top_on_the_structures_mesh": -0.34, "parting_C22–H24_Å": 1.13, "bonded": "C to 1 Ru (×2)"}, "top": {"eV_against_the_top_on_the_structures_mesh": 0.0, "parting_C22–H24_Å": 1.45, "bonded": "C to 1 Ru (×4); H to 1 Ru"}, "after": {"eV_against_the_top_on_the_structures_mesh": -0.6, "parting_C22–H24_Å": 2.34, "bonded": "C to 1 Ru (×5); H to 3 Ru"}}, "at_the_top": {"bonds_to_the_slab_Å": {"C22–Ru(s)": [2.37], "H24–Ru(s)": [1.69], "C26–Ru(s)": [2.36], "C30–Ru(s)": [2.53], "C32–Ru(s)": [2.32]}, "own_bonds_Å": {"C2–C6": 1.53, "Ru1–C9": 2.17, "C6–C9": 1.5, "Ru1–C10": 2.17, "C9–C10": 1.44, "Ru1–C12": 2.18, "C10–C12": 1.43, "Ru1–C14": 2.18, "C12–C14": 1.44, "Ru1–C16": 2.17, "C9–C16": 1.44, "C14–C16": 1.43, "C18–C22": 1.52, "Ru1–C25": 2.27, "C22–C25": 1.48, "Ru1–C26": 2.25, "C25–C26": 1.47, "Ru1–C28": 2.19, "C26–C28": 1.47, "Ru1–C30": 2.18, "C28–C30": 1.46, "Ru1–C32": 2.21, "C25–C32": 1.47, "C30–C32": 1.47}, "bader_charge_e": -0.04, "bader_charges_e": {"Ru1": 0.62, "C2": 0.03, "C6": 0.07, "C9": -0.08, "C10": -0.11, "C12": -0.1, "C14": -0.1, "C16": -0.1, "C18": 0.03, "C22": -0.07, "C25": -0.1, "C26": -0.2, "C28": -0.17, "C30": -0.18, "C32": -0.22}, "work_function_eV": {"the_layer_alone": 5.28, "with_it": 3.83}, "wavenumbers_cm-1": "854i 29 36 41 60 75 80 89 108 126 136 167 182 216 221 247 264 309 347 357 374 390 410 421 440 451 480 502 568 571 587 611 621 719 731 761 768 772 805 809 813 820 849 851 874 887 940 951 962 966 1002 1008 1019 1030 1031 1038 1042 1058 1112 1141 1186 1190 1214 1239 1249 1277 1286 1300 1324 1347 1352 1360 1367 1375 1380 1423 1425 1427 1442 1451 1459 1810 2911 2916 2948 2950 2953 2977 3002 3011 3021 3096 3121 3123 3127 3130 3138 3139 3148", "to_the_nearest_spectators_Å": ["H31–H(l) 2.43", "H29–H(l) 2.48", "H20–H(l) 2.58"], "structure_Å": "Ru1 0.00 0.00 4.10; C2 -3.12 2.02 4.98; H3 -2.99 1.62 3.96; H4 -3.70 2.94 4.91; H5 -3.72 1.29 5.54; C6 -1.77 2.28 5.66; H7 -1.23 3.08 5.13; H8 -1.95 2.67 6.68; C9 -0.87 1.08 5.77; C10 -1.26 -0.30 5.84; H11 -2.28 -0.67 5.78; C12 -0.09 -1.11 5.98; H13 -0.07 -2.19 6.07; C14 1.05 -0.23 6.00; H15 2.09 -0.53 6.09; C16 0.56 1.11 5.87; H17 1.18 2.01 5.85; C18 1.21 -3.40 3.12; H19 1.15 -4.50 3.11; H20 2.17 -3.13 2.64; H21 1.23 -3.04 4.16; C22 0.03 -2.78 2.38; H23 -0.93 -3.07 2.84; H24 -0.20 -3.83 1.40; C25 0.07 -1.31 2.25; C26 1.25 -0.45 2.29; H27 2.26 -0.77 2.52; C28 0.81 0.95 2.30; H29 1.46 1.81 2.45; C30 -0.65 0.97 2.25; H31 -1.29 1.84 2.39; C32 -1.11 -0.43 2.24; H33 -2.13 -0.76 2.44; Ru(s) 0.08 -2.91 0.01; Ru(s) 1.46 -0.56 -0.06; Ru(s) 0.08 1.78 -0.03; Ru(s) -1.29 -0.56 -0.07; H(l) -2.60 3.36 1.02; H(l) 2.75 3.36 1.02; H(l) 4.13 -3.68 1.05"}}, "notes": ["In RPBE the reactant lies above the free molecule at this structure, so barriers and rates from that state mean little there."], "doubts": ["The barrier to getting through the layer from the gas has no estimate here, and may be what limits this step."], "run_times": ["a search for a fragment's layers with the learned potential PET-MAD (138 atoms): 2,236 s on 16 vCPUs (AMD EPYC).", "anneals by molecular dynamics, and relaxations with a learned potential, and not DFT (116 atoms): 110 s on one shared H100.", "relaxations with a learned potential, and not DFT (116 atoms): 1 s on one shared H100.", "rev-vdW-DF2 relaxation of a slab in our DFT code, 5 runs (116 atoms): 65 to 319 s each on 16 vCPUs (AMD EPYC, Intel Xeon).", "rev-vdW-DF2 single point on a slab in our DFT code, with a search for lower electronic states, 4 runs (116 to 149 atoms): 39 to 986 s each on 16 vCPUs (AMD EPYC).", "a search for a fragment's poses with the learned potential PET-MAD (133 atoms): 593 s on 16 vCPUs (AMD EPYC).", "a search for a step's saddles with the learned potential PET-MAD, 2 runs (133 to 149 atoms): 994 to 1,042 s each on 16 vCPUs (AMD EPYC).", "a search for a fragment's poses among spectators with the learned potential PET-MAD (149 atoms): 408 s on 16 vCPUs (AMD EPYC).", "rev-vdW-DF2 search for a saddle and its ends in our DFT code, with the learned potential PET-MAD choosing the steps (149 atoms): 1,676 s on 16 vCPUs (AMD EPYC).", "r²SCAN+rVV10 single point on a slab in our DFT code, with a search for lower electronic states, 2 runs (116 to 149 atoms): 326 to 581 s each on 16 vCPUs (AMD EPYC).", "optB88-vdW single point on a slab in our DFT code, with a search for lower electronic states, 2 runs (116 to 149 atoms): 128 to 197 s each on 16 vCPUs (AMD EPYC).", "RPBE single point on a slab in our DFT code, with a search for lower electronic states, 2 runs (116 to 149 atoms): 71 to 144 s each on 16 vCPUs (AMD EPYC).", "rev-vdW-DF2 force constants of an adsorbate by finite differences in our DFT code, 6 runs (149 atoms): 1,282 to 1,576 s each on 16 vCPUs (AMD EPYC)."]}